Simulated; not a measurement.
{"formula": "BaPdTeO6", "space_group": "P312", "property": "Bader charges", "method": {"name": "r²SCAN, with Bader's analysis of the density", "program": "our DFT code", "known_error": "In our tests on over 100 crystals, our DFT code's and VASP's mean charges of an element differed by 0.01 e in the median, and by about 0.3 e at most, in perchlorates, where our DFT code's match a calculation with all the electrons."}, "notes": ["A Bader charge is not an oxidation state: in a salt it's usually smaller, and in an alloy it also counts how the atoms share the space.", "Our own script averages the atoms' charges, and gives any maximum of the density on a bond between two like atoms of a non-metal or metalloid to those atoms.", "The values leave out spin–orbit coupling.", "The remaining notes are on the crystal's structure and ground state.", "In our tests on compounds of Rh, Ir, Pd, Pt or Au with oxygen or a halogen, the gap in r²SCAN was typically 30 to 50% narrower than HSE06's, which may itself be too wide."], "values": {"mean_charges_e": {"Ba": 1.72, "Pd": 1.52, "Te": 3.36, "O": -1.1}, "mean_basin_volumes_Å3": {"Ba": 26.0, "Pd": 11.2, "Te": 8.8, "O": 15.2}}, "structure": {"cell": {"a": 5.22, "c": 5.841}, "sites": [["Ba", "1a", 0, 0, 0], ["Pd", "1d", "1/3", "2/3", 0.5], ["Te", "1f", "2/3", "1/3", 0.5], ["O", "6l", 0.3798, 0.0095, 0.6873]], "relaxed_in": "r²SCAN", "starting_structure": "a calculated one from the Alexandria database"}, "ground_state": {"method": "r²SCAN", "program": "our DFT code", "energy_above_hull_meV_per_atom": 0, "magnetic_order": "none"}, "run_times": {"this_property": ["Our DFT code, r²SCAN single point with Bader charges (9 atoms, 7×7×7 k-mesh): 16 s on 4 vCPUs (AMD EPYC)."]}}